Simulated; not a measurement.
{"formula": "KNaSmTaO5", "space_group": "P4/nmm", "property": "electric field gradients and quadrupole couplings", "method": {"name": "r²SCAN", "program": "our DFT code", "known_error": "In our tests on 74 crystals, 83 quadrupole couplings of various elements lay typically 10% from the measured ones, and within 25% four times in five, though small ones can be far off."}, "notes": ["The gradients are for atoms at rest. Vzz is the tensor's principal value of largest size. A coupling is the size of eQVzz/h, for the isotope's tabulated quadrupole moment Q (Stone, IAEA, INDC(NDS)-0833, 2021). A site's number counts its element's sites in the structure's order.", "Spin–orbit coupling is left out, which can move the gradients at and beside Ta. In our tests it moved some heavy elements' by next to nothing, and Bi's in Bi₂Se₃ by over half.", "Any hyperfine field from the 4f moments of Sm is left out.", "The remaining notes are on the crystal's structure and ground state.", "Sm is calculated as trivalent, with its 4f electrons held in the core, so their moment and levels are left out. Its PAW file is pslibrary's, regenerated with an added f projector that was set by agreement with VASP.", "Sm's empty 4f level may really lie below the conduction band, and narrow the gap.", "The gap in r²SCAN is usually too narrow, unless a real 4f level lies inside it.", "The ground state's values with spin–orbit coupling are our DFT code's without it, plus the changes that VASP finds in r²SCAN, since our DFT code can't add it with our PAW files that hold 4f electrons in the core."], "structure": {"origin_choice": 2, "cell": {"a": 5.691, "c": 8.226}, "sites": [["K", "2a", 0.75, 0.25, 0], ["Na", "2c", 0.25, 0.25, 0.2411], ["Sm", "2b", 0.75, 0.25, 0.5], ["Ta", "2c", 0.25, 0.25, 0.7407], ["O", "2c", 0.25, 0.25, 0.9649], ["O", "8j", 0.0187, 0.0187, 0.6693]], "relaxed_in": "r²SCAN", "starting_structure": "a calculated one from the Materials Project"}, "values": {"sites": {"K": {"Vzz_1e21_V_per_m2": 2.07, "asymmetry": 0.0, "isotope": "39K", "quadrupole_coupling_size_MHz": 3.02, "highest_NQR_line_MHz": 1.51}, "Na": {"Vzz_1e21_V_per_m2": 0.72, "asymmetry": 0.0, "Vzz_axis": "along c (towards a neighbouring O)", "isotope": "23Na", "quadrupole_coupling_size_MHz": 1.81, "highest_NQR_line_MHz": 0.907}, "Sm": {"Vzz_1e21_V_per_m2": null}, "Ta": {"Vzz_1e21_V_per_m2": 23.7, "asymmetry": 0.0, "isotope": "181Ta", "quadrupole_coupling_size_MHz": 1820, "highest_NQR_line_MHz": 390}, "O1": {"Vzz_1e21_V_per_m2": 0.067, "asymmetry": 0.0, "isotope": "17O", "quadrupole_coupling_size_MHz": 0.042, "highest_NQR_line_MHz": 0.012}, "O2": {"Vzz_1e21_V_per_m2": 1.75, "asymmetry": 0.62, "isotope": "17O", "quadrupole_coupling_size_MHz": 1.08, "highest_NQR_line_MHz": 0.305}}}, "ground_state": {"method": "r²SCAN", "program": "our DFT code", "energy_above_hull_meV_per_atom": 0, "magnetic_order_without_4f_moments": "none"}, "notes_on_the_results": {"notes": ["In 10²¹ V/m², Vzz comes out as +2.99 (asymmetry 0.00) at Sm. That isn't given as a value, since the 4f electrons are frozen as a round shell, which leaves out their own gradient."]}, "run_times": {"this_property": ["Our DFT code, r²SCAN single point with electric field gradients (18 atoms, 150 k-points): 14 s on 4 vCPUs (AMD EPYC)."]}}